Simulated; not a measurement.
{"formula": "Ni2Cu3Zn2", "space_group": "P-1", "property": "Bader charges", "method": {"name": "r²SCAN, with Bader's analysis of the density", "program": "our DFT code", "known_error": "In our tests on over 100 crystals, our DFT code's and VASP's mean charges of an element differed by 0.01 e in the median, and by about 0.3 e at most, in perchlorates, where our DFT code's match a calculation with all the electrons."}, "notes": ["A Bader charge is not an oxidation state: in a salt it's usually smaller, and in an alloy it also counts how the atoms share the space.", "Our own script averages the atoms' charges, and gives any maximum of the density on a bond between two like atoms of a non-metal or metalloid to those atoms.", "Electrons between the atoms, as in an electride, count as an atom's unless the density has a maximum there."], "values": {"mean_charges_e": {"Ni": -0.17, "Cu": -0.05, "Zn": 0.24}, "mean_basin_volumes_Å3": {"Ni": 11.8, "Cu": 11.6, "Zn": 11.3}}, "structure": {"cell": {"a": 4.381, "b": 4.39, "c": 4.419, "alpha": 99.17, "beta": 99.9, "gamma": 99.61}, "sites": [["Ni", "2i", 0.4262, 0.7169, 0.8591], ["Cu", "1a", 0, 0, 0], ["Cu", "2i", 0.286, 0.1422, 0.5778], ["Zn", "2i", 0.1546, 0.571, 0.2875]], "relaxed_in": "r²SCAN", "starting_structure": "a calculated one from the Alexandria database"}, "ground_state": {"method": "r²SCAN", "program": "our DFT code", "energy_above_hull_meV_per_atom": 63, "magnetic_order": "none"}, "run_times": {"this_property": ["Our DFT code, r²SCAN single point with Bader charges (7 atoms, 1,232 k-points): 32 s on 16 vCPUs (AMD EPYC)."]}}